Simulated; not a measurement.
{"material": "amorphous Si₆₉Sr₃₁ oxide", "family": "silicate glasses and oxynitrides", "design": {"base": "Si", "second": "Sr", "second_percent": 31, "third": null, "third_percent": 0, "fourth": null, "fourth_percent": 0, "nitrogen": 0}, "nominal_atomic_percent": {"O": 62.83, "Si": 25.65, "Sr": 11.52}, "method": "One cell of this glass, which learned potentials quenched from the melt and DFT then relaxed. One cell's values scatter about the glass's. Springs kept the hot anions from pairing. So fast a quench leaves more disorder than a real glass has, and the composition may really crystallise or unmix. VASP then calculated the cells in r²SCAN+rVV10 at one k-point, without spin. A cell counts as relaxed if no force is over 0.15 eV/Å. A learned potential proposes how the ions follow a strain or a field, and directions in which it slides are pinned. That can leave one cell's modulus a fifth too high. The moduli are Voigt's averages, an upper bound. Neighbours are counted within 1.32 times the cation's usual distance to its three nearest anions, and their means are over the cations. The mean bond length averages each kind of bond's median. The formation energy is from the elements' crystals and molecules, whose runs had their own cutoff and k-meshes, with no correction. The electrons' responses are plain r²SCAN's. The spectrum is of independent electrons on a finer mesh, with the empty bands raised by HSE06's shift. Tauc's line is fitted where α is 30,000 to 200,000 per cm, and no gap is given where it ends well below the cells' lowest transitions. The index is at 633 nm, from ε∞ in a finite field, with that spectrum's dispersion.", "check_against_measurements": {"summary": "Against measurements on dense films and bulk glasses of oxides and oxynitrides, this method's mean error, and its root-mean-square error in a change, were: density 1% low and 5% (45 cases); Young's modulus 18% low and 21% (29 cases); index 1% high and 3% (34 cases); dielectric constant κ 3% low and 37% (76 cases); Tauc gap 13% low and 23% (31 cases, and 1 with no value). Over amorphous materials of all sorts, they were 1% high and 2% for 50 bond lengths, and 1% high and 13% for 53 coordination numbers. No formation energy or thermal conductivity was compared.", "properties": {"density": {"bar": "met", "least_change_taken_as_resolved": "12%"}, "Young's modulus": {"bar": "missed, with an error in a change of 21% (23% among films), against a bar of 11% and 64% for predicting no change", "least_change_taken_as_resolved": "26%"}, "refractive index": {"bar": "missed, with an error in a change of 4.1% among films, against a bar of 3.5% and 19% for predicting no change", "least_change_taken_as_resolved": "7%"}, "dielectric constant κ": {"bar": "missed, with an error in a change of 37% (45% among films), against a bar of 15% and 90% for predicting no change", "least_change_taken_as_resolved": "57%"}, "Tauc gap": {"bar": "missed, with an error in a change of 23%, against a bar of 9% and 39% for predicting no change", "least_change_taken_as_resolved": "26%"}, "mean bond length": {"bar": "missed, with an error in a change of 2.7% among films, against a bar of 2% and 22% for predicting no change", "least_change_taken_as_resolved": "4%"}, "mean coordination number": {"bar": "missed, with an error in a change of 13% (15% among films), against a bar of 10% and 69% for predicting no change", "least_change_taken_as_resolved": "17%"}}}, "atoms_in_the_cell": {"O": 64, "Si": 26, "Sr": 12}, "density_g_per_cm3": 3.073, "youngs_modulus_gpa": 55.683, "mean_coordination": 4.684, "mean_bond_length_angstrom": 2.016, "formation_energy_ev_per_atom": -3.126, "static_dielectric_constant": 6.479, "refractive_index": 1.572, "tauc_gap_ev": 6.219, "bulk_modulus_gpa": 46.181, "shear_modulus_gpa": 21.432, "electronic_dielectric_constant": 2.436, "hse06_gap_between_levels_at_gamma_ev": 5.477, "failures": [], "structure_from_the_learned_potential": {"cubic_cell_side_angstrom": 11.519, "positions_angstrom": {"O": [[2.02, 5.15, 2.341], [9.075, 0.016, 10.219], [0.378, 6.805, 9.04], [7.165, 5.931, 8.27], [4.064, 3.573, 9.532], [9.124, 1.777, 8.211], [1.349, 10.718, 7.06], [0.451, 0.141, 2.48], [9.091, 0.817, 4.585], [6.428, 0.854, 4.297], [2.369, 9.708, 9.348], [1.225, 8.235, 6.176], [10.491, 2.422, 2.213], [10.693, 4.915, 10.488], [9.94, 4.808, 5.837], [4.742, 6.087, 6.844], [8.751, 0.792, 1.204], [3.421, 7.493, 2.464], [4.669, 10.463, 3.775], [6.667, 6.503, 2.523], [6.349, 8.136, 7.174], [11.404, 9.198, 8.47], [3.701, 0.53, 5.694], [7.502, 2.728, 5.669], [0.931, 5.639, 6.081], [2.346, 0.069, 11.166], [9.004, 10.792, 7.644], [3.977, 3.367, 2.568], [0.244, 1.51, 0.172], [1.512, 2.591, 2.271], [7.142, 10.121, 2.848], [6.861, 0.331, 8.864], [11.013, 8.74, 2.017], [1.8, 2.275, 9.721], [6.401, 3.137, 8.629], [0.484, 0.118, 9.347], [5.736, 7.792, 4.604], [9.702, 5.359, 3.285], [6.798, 11.007, 11.395], [8.625, 3.61, 0.77], [11.034, 10.122, 5.252], [4.2, 3.601, 5.954], [8.057, 6.628, 4.981], [3.599, 9.412, 0.287], [4.181, 9.37, 6.111], [1.268, 7.069, 3.836], [1.791, 4.864, 9.469], [7.911, 2.536, 2.983], [10.505, 7.205, 5.194], [9.034, 9.753, 0.662], [5.939, 5.151, 4.645], [6.64, 10.069, 5.478], [11.139, 8.567, 10.954], [4.608, 11.027, 9.882], [2.596, 3.791, 0.211], [9.362, 7.054, 0.669], [4.873, 7.188, 9.174], [9.37, 7.6, 9.086], [3.387, 5.721, 4.578], [5.627, 1.804, 10.759], [6.092, 4.418, 11.061], [0.451, 2.973, 5.863], [2.156, 10.147, 4.621], [11.164, 4.399, 7.992]], "Si": [[2.642, 3.71, 1.818], [11.438, 4.36, 6.387], [5.834, 6.733, 8.004], [8.931, 2.371, 1.696], [0.976, 9.816, 5.731], [1.032, 10.313, 8.611], [3.675, 10.591, 5.098], [8.546, 0.376, 8.699], [7.824, 1.771, 4.449], [6.651, 6.522, 4.101], [10.101, 8.45, 0.738], [2.606, 3.615, 10.131], [8.424, 11.144, 0.106], [6.309, 10.788, 3.998], [9.521, 5.938, 4.696], [3.305, 10.372, 10.595], [0.303, 1.56, 1.813], [0.17, 5.186, 9.32], [5.972, 0.316, 10.236], [0.596, 7.019, 5.29], [5.638, 3.318, 10.005], [5.692, 8.801, 5.872], [4.568, 5.082, 5.538], [2.663, 6.373, 3.269], [10.838, 8.014, 9.463], [1.197, 1.01, 10.508]], "Sr": [[2.771, 7.126, 8.235], [8.879, 8.608, 6.944], [8.322, 3.919, 7.549], [10.543, 0.866, 6.457], [1.757, 9.474, 2.048], [8.174, 5.734, 10.587], [5.506, 8.556, 1.675], [10.809, 5.059, 1.354], [2.584, 2.438, 4.686], [9.751, 10.547, 3.129], [6.248, 4.113, 1.92], [5.585, 1.746, 6.833]]}}, "structure_relaxed_by_dft": {"cubic_cell_side_angstrom": 11.488, "positions_angstrom": {"O": [[1.991, 5.091, 2.356], [9.07, 0.012, 10.205], [0.37, 6.789, 8.983], [7.14, 5.901, 8.222], [4.066, 3.535, 9.505], [9.142, 1.785, 8.21], [1.329, 10.717, 7.032], [0.404, 0.086, 2.442], [9.045, 0.771, 4.542], [6.385, 0.874, 4.228], [2.345, 9.704, 9.315], [1.239, 8.211, 6.175], [10.493, 2.434, 2.226], [10.702, 4.906, 10.473], [9.916, 4.805, 5.81], [4.707, 6.114, 6.846], [8.743, 0.792, 1.223], [3.445, 7.415, 2.433], [4.628, 10.437, 3.764], [6.648, 6.525, 2.535], [6.326, 8.146, 7.188], [11.357, 9.179, 8.428], [3.672, 0.547, 5.69], [7.5, 2.685, 5.671], [0.941, 5.613, 6.058], [2.36, 0.133, 11.093], [8.994, 10.772, 7.618], [4.004, 3.38, 2.538], [0.234, 1.527, 0.167], [1.563, 2.507, 2.27], [7.115, 10.069, 2.851], [6.866, 0.333, 8.853], [10.976, 8.615, 2.018], [1.754, 2.303, 9.645], [6.422, 3.112, 8.634], [0.441, 0.124, 9.328], [5.703, 7.8, 4.624], [9.597, 5.335, 3.261], [6.791, 10.964, 11.382], [8.63, 3.597, 0.741], [10.972, 10.055, 5.254], [4.23, 3.593, 5.991], [8.043, 6.669, 4.984], [3.539, 9.4, 0.292], [4.136, 9.363, 6.119], [1.297, 7.053, 3.823], [1.817, 4.881, 9.415], [7.912, 2.562, 2.98], [10.497, 7.185, 5.149], [9.033, 9.725, 0.678], [5.948, 5.165, 4.678], [6.585, 10.093, 5.485], [11.093, 8.517, 10.909], [4.61, 10.974, 9.846], [2.559, 3.773, 0.195], [9.272, 7.022, 0.63], [4.875, 7.181, 9.198], [9.326, 7.565, 9.016], [3.381, 5.664, 4.575], [5.612, 1.783, 10.754], [6.071, 4.405, 11.049], [0.442, 2.954, 5.82], [2.124, 10.128, 4.603], [11.14, 4.371, 7.966]], "Si": [[2.644, 3.67, 1.8], [11.41, 4.345, 6.359], [5.818, 6.734, 8.005], [8.933, 2.375, 1.698], [0.958, 9.786, 5.723], [1.003, 10.304, 8.579], [3.64, 10.578, 5.089], [8.55, 0.382, 8.687], [7.797, 1.755, 4.419], [6.63, 6.545, 4.116], [10.059, 8.394, 0.725], [2.599, 3.613, 10.08], [8.417, 11.114, 0.125], [6.269, 10.768, 3.978], [9.485, 5.936, 4.674], [3.283, 10.366, 10.562], [0.308, 1.531, 1.81], [0.188, 5.173, 9.281], [5.967, 0.299, 10.219], [0.617, 7.0, 5.275], [5.633, 3.292, 9.997], [5.657, 8.809, 5.891], [4.569, 5.079, 5.562], [2.673, 6.316, 3.258], [10.791, 7.984, 9.407], [1.173, 1.04, 10.456]], "Sr": [[2.768, 7.169, 8.259], [8.864, 8.606, 6.881], [8.313, 3.904, 7.523], [10.504, 0.873, 6.403], [1.746, 9.392, 2.068], [8.175, 5.656, 10.516], [5.486, 8.531, 1.637], [10.781, 5.096, 1.363], [2.607, 2.484, 4.694], [9.711, 10.441, 3.138], [6.266, 4.145, 1.931], [5.579, 1.719, 6.84]]}}, "run_times": ["melt and quench on the learned potential PET-MAD-S 1.6 (with VASP's single points, to correct its pressure), 6 runs (100 to 102 atoms): 5,962 to 6,196 s each on 4 vCPUs (AMD EPYC).", "r²SCAN+rVV10 relaxation in VASP, 6 runs (100 to 102 atoms): 303 to 1,283 s each on 16 vCPUs (AMD EPYC, Intel Xeon).", "r²SCAN response to a field in VASP, 4 runs (100 to 102 atoms): 1,185 to 3,028 s each on 16 vCPUs (AMD EPYC, Intel Xeon).", "r²SCAN+rVV10 force constants in VASP, 4 runs (100 to 102 atoms): 471 to 760 s each on 16 vCPUs (AMD EPYC).", "r²SCAN+rVV10 elastic constants in VASP, 6 runs (100 to 102 atoms): 762 to 1,230 s each on 16 vCPUs (AMD EPYC, Intel Xeon).", "HSE06 levels in VASP, 4 runs (100 to 102 atoms): 155 to 210 s each on 16 vCPUs (AMD EPYC).", "r²SCAN optical spectrum in VASP, 4 runs (100 to 102 atoms): 472 to 1,194 s each on 16 vCPUs (AMD EPYC, Intel Xeon).", "r²SCAN response to a field in VASP (again, by damped steps, as the Born charges had missed their sum rule), 3 runs (100 to 102 atoms): 1,812 to 3,023 s each on 16 vCPUs (AMD EPYC)."]}